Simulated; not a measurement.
{"fragment": "CH3CHI", "formula": "C2H4I", "covered_by": "PF3*, 3 in the cell, or 3.0 a nm²", "face": "Rh(111)", "about": "Part of a network of reactions for the thermal atomic layer deposition of Rh on itself. The slab was cut from the crystal at rev-vdW-DF2's lattice (a = 3.811 Å), and is 6.6 Å thick, with its lowest 50% of atoms held. In rev-vdW-DF2's tests of this slab with Cl, CO and an adatom, a finer k-mesh than the energies' moved an energy of adsorption by up to 0.01 eV (0.6%), a wider cell (where the site was the same) by 0.04 eV (2.1%), and more held layers by 0.06 eV (3.0%), where the percentages are of those energies' mean size. The clean slab has no moment in rev-vdW-DF2, but r²SCAN+rVV10 has a magnetic state that is 3 meV an atom lower, which isn't used.", "method": "Plane-wave PAW DFT in our DFT code. rev-vdW-DF2 made the structures and vibrations, from starts that learned potentials proposed, and r²SCAN+rVV10, optB88-vdW and RPBE are single points on those structures. optB88-vdW is close kin to rev-vdW-DF2, so their agreement shows little. RPBE has no dispersion, so it binds large fragments too weakly, to the slab and to each other. A star marks what is adsorbed. Energies are electronic, with no zero-point energy unless they say so. PET-MAD ran with D3 dispersion. The slab is Rh64, with its lowest 32 atoms held, in a cell of 1.01 nm² by 25 Å, with a dipole correction. Its k-mesh is 2×2 shifted for structures and 3×3 shifted for energies, which are extrapolated from a Gaussian smearing of 0.2 eV. Each energy had a search for lower electronic states. rev-vdW-DF2's also tested for a magnet, and the other methods have spin only where it found one. In a bond or a structure the slab's atoms are marked (s) and the layer's (l), and z is from the slab's highest atom under the layer alone. Atoms count as bonded within 1.22 times the sum of their covalent radii plus 0.1 Å, and hollows of different stacking aren't told apart. The layer's copies are spectators, and whatever the equation names is added to them. Every structure has that same count, which stay whole on the slab but are arranged anew, and its energy is taken against the layer alone, as its own search arranged it, which needn't be the lowest way. What is added can squeeze the spectators into the rest of a small cell, which can cost more than on a wide face at this coverage. Only a metal atom that is added, bare or in a complex, may bond to spectators, and not if one of its ligands is their like. Any other bond to one counts as another species, and so as another step. Whether such a layer would form, or last at a process's temperature, isn't tested here.", "the_layer_alone_in_rev-vdW-DF2": {"copies_by_their_bonds": {"P to 1 Rh": 3}}, "known_errors": ["Against 9 binding energies of H, O and small molecules on Ru, Rh and Ir, derived from measurements, the mean absolute error was 0.33 eV (29% of the mean size) in rev-vdW-DF2, 0.49 (43%) in r²SCAN+rVV10, 0.33 (29%) in optB88-vdW and 0.29 (25%) in RPBE. In rev-vdW-DF2, all of them were too strong. RPBE's error is mostly that of NH₃ and two alkanes, which it binds too weakly or not at all. In rev-vdW-DF2, 7 differences between them of over 0.2 eV (0.61 on average) were 25% off, and 100% had the right sign. So rev-vdW-DF2 missed our pass mark (0.2 eV and 25%, with differences under 50% off and 85% right in sign). Trends between faces are barely tested. No measured case had a halogen, a precursor or a large ligand, or was on Mo or a compound.", "That check is of clean faces. Among spectators only two values were checked, water's binding among O on Ru and CO's barrier to burning among O on Rh (with 0.44 of a layer, against the measured 0.5), and the mean absolute error was 0.18 eV (20% of the mean size) in rev-vdW-DF2, 0.33 (37%) in r²SCAN+rVV10, 0.18 (21%) in optB88-vdW and 0.27 (30%) in RPBE. These are too few for a pass.", "A lower arrangement may exist. A fragment that is no step's reactant has seldom had such a start.", "Of 161 random states and tops on covered faces, a search twice as long from another seed found one lower by over 0.1 eV for 29 (18%), by 1.12 eV at most, and only a higher one for 25. It found one for 1 of the 2 that had none.", "In 14 random cases with no spin in the narrower cells, VASP's r²SCAN+rVV10 gave the saddles' heights over their two ends within 0.008 eV of this program's on average (1.0% of their mean size), and 0.04 eV at worst."], "search": "The learned potential PET-MAD relaxed 56 starts, and then 32 changes to the lowest. One more had DFT's state on the clean face, held while the spectators settled. Some were set aside, as it broke up (50 starts). Another learned potential relaxed the lowest again. DFT relaxed 4 of the proposed structures.", "outcome": "No minimum was found in which it and the layer both stay whole, with no bond between them that would count as another species. In rev-vdW-DF2 the lowest of the starts that broke gave CH3CH* + I*.", "run_times": ["a search for a fragment's layers with the learned potential PET-MAD (96 atoms): 1,648 s on 16 vCPUs (AMD EPYC).", "anneals by molecular dynamics, and relaxations with a learned potential, and not DFT (76 atoms): 96 s on one shared H100.", "relaxations with a learned potential, and not DFT, 2 runs (76 to 83 atoms): 1 to 2 s each on one shared H100.", "rev-vdW-DF2 relaxation of a slab in our DFT code, 8 runs (76 to 83 atoms): 60 to 443 s each on 16 vCPUs (AMD EPYC, Intel Xeon).", "rev-vdW-DF2 single point on a slab in our DFT code, with a search for lower electronic states, 3 runs (76 atoms): 34 to 346 s each on 16 vCPUs (AMD EPYC).", "a search for a fragment's poses with the learned potential PET-MAD (71 atoms): 460 s on 16 vCPUs (AMD EPYC).", "a search for a fragment's poses among spectators with the learned potential PET-MAD (83 atoms): 979 s on 16 vCPUs (Intel Xeon).", "a search for spectators' places around a held fragment with the learned potential PET-MAD (83 atoms): 172 s on 16 vCPUs (AMD EPYC).", "r²SCAN+rVV10 single point on a slab in our DFT code, with a search for lower electronic states (76 atoms): 227 s on 16 vCPUs (AMD EPYC).", "optB88-vdW single point on a slab in our DFT code, with a search for lower electronic states (76 atoms): 82 s on 16 vCPUs (AMD EPYC).", "RPBE single point on a slab in our DFT code, with a search for lower electronic states (76 atoms): 60 s on 16 vCPUs (AMD EPYC)."]}